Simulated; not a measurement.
{"material": "amorphous Ta₄₅Si₃₀Hf₂₅ oxide", "family": "optical oxide films and glasses", "design": {"base": "Ta", "second": "Hf", "second_percent": 25, "third": "Si", "third_percent": 30, "fourth": null, "fourth_percent": 0}, "nominal_atomic_percent": {"Hf": 7.75, "O": 68.99, "Si": 9.3, "Ta": 13.95}, "method": "One cell of this glass, which learned potentials quenched from the melt and DFT then relaxed. One cell's values scatter about the glass's. Springs kept the hot anions from pairing. So fast a quench leaves more disorder than a real glass has, and the composition may really crystallise or unmix. VASP then calculated the cells in r²SCAN+rVV10 at one k-point, without spin. A cell counts as relaxed if no force is over 0.15 eV/Å. A learned potential proposes how the ions follow a strain or a field, and directions in which it slides are pinned. That can leave one cell's modulus a fifth too high. The moduli are Voigt's averages, an upper bound. Neighbours are counted within 1.32 times the cation's usual distance to its three nearest anions, and their means are over the cations. The mean bond length averages each kind of bond's median. The formation energy is from the elements' crystals and molecules, whose runs had their own cutoff and k-meshes, with no correction. The electrons' responses are plain r²SCAN's. The spectrum is of independent electrons on a finer mesh, with the empty bands raised by HSE06's shift. Tauc's line is fitted where α is 30,000 to 200,000 per cm, and no gap is given where it ends well below the cells' lowest transitions. The index is at 633 nm, from ε∞ in a finite field, with that spectrum's dispersion.", "check_against_measurements": {"summary": "Against measurements on dense films and bulk glasses of oxides and oxynitrides, this method's mean error, and its root-mean-square error in a change, were: density 1% low and 5% (45 cases); Young's modulus 18% low and 21% (29 cases); index 1% high and 3% (34 cases); dielectric constant κ 3% low and 37% (76 cases); Tauc gap 13% low and 23% (31 cases, and 1 with no value). Over amorphous materials of all sorts, they were 1% high and 2% for 50 bond lengths, and 1% high and 13% for 53 coordination numbers. No formation energy or thermal conductivity was compared.", "properties": {"density": {"bar": "met", "least_change_taken_as_resolved": "12%"}, "Young's modulus": {"bar": "missed, with an error in a change of 21% (23% among films), against a bar of 11% and 64% for predicting no change", "least_change_taken_as_resolved": "26%"}, "refractive index": {"bar": "missed, with an error in a change of 4.1% among films, against a bar of 3.5% and 19% for predicting no change", "least_change_taken_as_resolved": "7%"}, "dielectric constant κ": {"bar": "missed, with an error in a change of 37% (45% among films), against a bar of 15% and 90% for predicting no change", "least_change_taken_as_resolved": "57%"}, "Tauc gap": {"bar": "missed, with an error in a change of 23%, against a bar of 9% and 39% for predicting no change", "least_change_taken_as_resolved": "26%"}, "mean bond length": {"bar": "missed, with an error in a change of 2.7% among films, against a bar of 2% and 22% for predicting no change", "least_change_taken_as_resolved": "4%"}, "mean coordination number": {"bar": "missed, with an error in a change of 13% (15% among films), against a bar of 10% and 69% for predicting no change", "least_change_taken_as_resolved": "17%"}}}, "atoms_in_the_cell": {"Hf": 8, "O": 69, "Si": 9, "Ta": 14}, "density_g_per_cm3": 6.461, "youngs_modulus_gpa": 74.877, "mean_coordination": 5.194, "mean_bond_length_angstrom": 1.915, "formation_energy_ev_per_atom": -3.158, "static_dielectric_constant": 14.084, "refractive_index": 1.915, "tauc_gap_ev": 5.146, "bulk_modulus_gpa": 59.337, "shear_modulus_gpa": 29.029, "electronic_dielectric_constant": 3.557, "hse06_gap_between_levels_at_gamma_ev": 4.95, "failures": [], "structure_from_the_learned_potential": {"cubic_cell_side_angstrom": 11.134, "positions_angstrom": {"Hf": [[5.984, 5.782, 1.756], [3.761, 9.361, 4.761], [9.735, 2.814, 5.939], [4.647, 1.113, 9.838], [7.357, 10.948, 3.847], [1.644, 3.954, 5.937], [3.951, 4.228, 8.578], [9.27, 7.769, 8.606]], "O": [[10.429, 5.353, 1.971], [5.099, 1.089, 6.052], [9.48, 5.592, 8.932], [7.741, 6.513, 7.379], [9.621, 1.146, 6.991], [3.814, 4.897, 6.565], [8.113, 3.623, 6.98], [8.953, 3.573, 4.206], [2.475, 10.972, 5.29], [5.01, 7.163, 7.769], [5.298, 4.044, 4.242], [6.652, 8.785, 6.778], [10.145, 7.367, 3.521], [9.304, 0.703, 3.548], [8.796, 9.717, 8.11], [7.973, 3.703, 9.953], [2.501, 8.167, 7.594], [3.538, 3.131, 10.39], [2.459, 4.551, 1.415], [2.981, 0.13, 8.846], [5.94, 4.445, 0.38], [7.417, 9.623, 11.013], [6.091, 6.42, 5.473], [1.497, 6.522, 2.873], [8.79, 9.442, 4.829], [5.87, 0.034, 8.591], [10.391, 2.559, 1.94], [1.5, 8.823, 4.965], [0.204, 7.908, 1.198], [7.607, 0.128, 5.994], [6.169, 1.954, 10.708], [1.096, 5.975, 5.852], [4.146, 2.229, 8.135], [0.531, 10.521, 9.433], [0.342, 2.902, 4.997], [0.569, 4.459, 10.508], [7.708, 5.406, 2.522], [10.789, 4.02, 7.174], [4.142, 10.08, 6.77], [7.031, 0.031, 1.911], [3.916, 1.479, 3.035], [10.286, 8.428, 10.102], [7.551, 7.467, 9.67], [7.908, 3.023, 1.342], [3.794, 0.302, 0.376], [3.236, 9.876, 2.896], [1.153, 0.539, 3.424], [5.671, 9.998, 4.568], [5.105, 8.637, 9.977], [1.072, 10.64, 1.057], [9.563, 10.991, 0.893], [11.118, 10.68, 5.788], [10.938, 9.816, 3.344], [10.396, 8.285, 6.796], [1.762, 1.961, 1.469], [8.483, 9.173, 2.384], [2.686, 4.653, 4.193], [6.545, 1.632, 4.01], [6.216, 7.449, 0.843], [3.691, 7.398, 4.997], [3.118, 2.442, 5.685], [1.387, 1.261, 7.457], [1.165, 1.879, 10.01], [0.558, 6.756, 8.386], [2.269, 8.47, 10.323], [4.205, 5.994, 2.794], [3.479, 5.992, 9.611], [5.893, 4.666, 8.47], [1.928, 4.21, 8.074]], "Si": [[6.995, 3.237, 0.03], [0.965, 10.41, 4.55], [6.355, 7.208, 6.881], [8.12, 10.268, 1.157], [2.634, 5.406, 2.741], [11.127, 6.781, 2.331], [9.623, 8.886, 3.535], [6.574, 8.288, 10.632], [1.397, 0.657, 9.0]], "Ta": [[3.664, 7.731, 9.079], [6.02, 10.57, 6.853], [4.416, 5.659, 5.0], [9.094, 4.034, 2.453], [1.03, 7.674, 6.5], [3.189, 0.837, 6.861], [10.644, 0.752, 2.275], [4.866, 2.223, 4.444], [2.778, 0.3, 1.92], [0.662, 9.193, 10.918], [7.748, 4.721, 8.355], [0.221, 4.994, 8.729], [9.385, 10.478, 6.537], [1.87, 3.219, 0.115]]}}, "structure_relaxed_by_dft": {"cubic_cell_side_angstrom": 11.097, "positions_angstrom": {"Hf": [[5.962, 5.775, 1.828], [3.768, 9.341, 4.779], [9.7, 2.754, 5.962], [4.646, 1.111, 9.815], [7.355, 10.915, 3.792], [1.62, 3.903, 5.922], [3.937, 4.217, 8.559], [9.167, 7.751, 8.574]], "O": [[10.398, 5.322, 1.972], [5.118, 1.089, 6.013], [9.476, 5.607, 8.858], [7.709, 6.506, 7.326], [9.611, 1.11, 7.091], [3.8, 4.834, 6.551], [8.095, 3.573, 7.016], [8.924, 3.543, 4.24], [2.477, 10.925, 5.285], [4.981, 7.115, 7.729], [5.27, 4.052, 4.154], [6.572, 8.746, 6.661], [10.104, 7.342, 3.522], [9.302, 0.706, 3.5], [8.588, 9.654, 8.061], [7.961, 3.774, 9.994], [2.516, 8.202, 7.545], [3.52, 3.088, 10.354], [2.456, 4.504, 1.427], [2.962, 0.15, 8.823], [5.893, 4.444, 0.45], [7.425, 9.548, 10.949], [6.074, 6.363, 5.411], [1.488, 6.529, 2.844], [8.771, 9.413, 4.823], [5.875, 0.052, 8.574], [10.371, 2.574, 1.898], [1.482, 8.789, 4.956], [0.147, 7.879, 1.167], [7.633, 0.168, 5.932], [6.154, 1.983, 10.663], [1.078, 5.944, 5.85], [4.164, 2.222, 8.096], [0.509, 10.475, 9.345], [0.331, 2.825, 4.986], [0.567, 4.464, 10.486], [7.704, 5.399, 2.547], [10.766, 3.986, 7.14], [4.168, 10.085, 6.77], [7.028, 0.059, 1.85], [3.914, 1.467, 2.994], [10.189, 8.428, 10.045], [7.475, 7.34, 9.661], [7.864, 2.993, 1.393], [3.816, 0.262, 0.372], [3.225, 9.815, 2.903], [1.184, 0.53, 3.401], [5.663, 9.992, 4.517], [5.083, 8.602, 9.953], [1.085, 10.58, 1.03], [9.575, 10.936, 0.853], [11.062, 10.693, 5.728], [10.921, 9.779, 3.309], [10.38, 8.341, 6.844], [1.722, 1.907, 1.446], [8.456, 9.174, 2.379], [2.633, 4.633, 4.187], [6.548, 1.641, 3.96], [6.18, 7.443, 0.903], [3.661, 7.377, 5.04], [3.125, 2.424, 5.636], [1.39, 1.288, 7.4], [1.112, 1.881, 9.959], [0.635, 6.741, 8.369], [2.239, 8.437, 10.283], [4.155, 6.008, 2.817], [3.447, 5.966, 9.591], [5.871, 4.659, 8.462], [1.929, 4.167, 8.046]], "Si": [[6.968, 3.256, 0.077], [0.972, 10.374, 4.526], [6.312, 7.171, 6.815], [8.117, 10.242, 1.112], [2.605, 5.393, 2.737], [11.071, 6.761, 2.315], [9.597, 8.867, 3.524], [6.539, 8.223, 10.623], [1.367, 0.67, 8.939]], "Ta": [[3.646, 7.705, 9.046], [6.065, 10.563, 6.831], [4.372, 5.634, 4.986], [9.064, 4.012, 2.485], [1.036, 7.651, 6.499], [3.216, 0.849, 6.844], [10.655, 0.764, 2.231], [4.868, 2.225, 4.398], [2.79, 0.269, 1.913], [0.626, 9.163, 10.857], [7.727, 4.726, 8.355], [0.243, 4.983, 8.698], [9.366, 10.428, 6.548], [1.849, 3.197, 0.115]]}}, "run_times": ["melt and quench on the learned potential PET-MAD-S 1.6 (with VASP's single points, to correct its pressure), 6 runs (100 to 103 atoms): 5,481 to 6,500 s each on 4 vCPUs (AMD EPYC).", "r²SCAN+rVV10 relaxation in VASP, 6 runs (100 to 103 atoms): 415 to 795 s each on 16 vCPUs (AMD EPYC, Intel Xeon).", "r²SCAN response to a field in VASP, 4 runs (100 atoms): 2,404 to 4,610 s each on 16 vCPUs (AMD EPYC).", "r²SCAN+rVV10 force constants in VASP, 4 runs (100 atoms): 477 to 1,068 s each on 16 vCPUs (AMD EPYC, Intel Xeon).", "r²SCAN+rVV10 elastic constants in VASP, 6 runs (100 to 103 atoms): 898 to 2,275 s each on 16 vCPUs (AMD EPYC, Intel Xeon).", "HSE06 levels in VASP, 4 runs (100 atoms): 171 to 336 s each on 16 vCPUs (AMD EPYC, Intel Xeon).", "r²SCAN optical spectrum in VASP, 4 runs (100 atoms): 476 to 1,187 s each on 16 vCPUs (AMD EPYC, Intel Xeon).", "r²SCAN response to a field in VASP (again, by damped steps, as the Born charges had missed their sum rule) (100 atoms): 1,612 s on 16 vCPUs (Intel Xeon)."]}